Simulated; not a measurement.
{"formula": "AlP", "space_group": "F-43m", "property": "the elastic constants, and the bulk, shear and Young's moduli", "method": {"name": "small strains, starting from the crystal as relaxed in vdW-DF2", "program": "VASP 6.6.1", "run_in": "vdW-DF2", "as_run": ["VASP strained the relaxed crystal, in vdW-DF2."], "in_general": "The cell is strained slightly along each independent direction, its atoms are relaxed, and the elastic constants are read from the stresses, in the ground state's own method and magnetic order. The moduli are Hill's means for a dense polycrystal at 0 K. They say how a perfect crystal gives at first, and nothing of when it yields or breaks. Our DFT code, VASP or ABINIT gives the forces and stresses, and our own scripts fit the constants to them. Outside our DFT code they also relax the atoms, and they correct VASP's stress for its cutoff."}, "notes": ["VASP strained the relaxed crystal, in vdW-DF2."], "structure": {"cell": {"a": 5.568}, "sites": [["Al", "4a", 0, 0, 0], ["P", "4c", 0.25, 0.25, 0.25]], "relaxed_in": "vdW-DF2", "starting_structure": "a measured one from the Crystallography Open Database"}, "values": {"bulk_modulus_in_GPa": 75, "shear_modulus_in_GPa": 50, "Young's_modulus_in_GPa": 123}, "notes_on_the_results": {"notes": ["Elastic constants in GPa (atoms relaxed under strains of about 1%): C₁₁ = 122, C₁₂ = 51.9, C₄₄ = 63.7.", "A polycrystal, by Hill's mean: bulk modulus 75.2 GPa, shear modulus 50.0 GPa, Young's modulus 123 GPa, Poisson's ratio 0.23."]}, "run_times": {"this_calculation": ["The learned potential PET-OMat, finite-difference Hessian to precondition DFT's relaxation, 2 runs (2 atoms): 8 s each on 4 vCPUs (AMD EPYC).", "VASP, vdW-DF2 relaxation in a fixed cell for the elastic constants, 2 runs (2 atoms, 432 k-points, 2 steps): 16 to 19 s each on 16 vCPUs (AMD EPYC).", "Together these used 10 vCPU-minutes."]}}